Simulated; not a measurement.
{"formula": "TiNiSb", "space_group": "F-43m", "property": "relaxed structure and ground state", "method": {"name": "PBE", "program": "VASP 6.6.1", "in_general": "The crystal is relaxed with density functional theory in VASP, a plane-wave PAW code, using PBE, a GGA functional, with spin. DFT starts from a learned potential's guess (PET-MAD or PET-OMat) where that lies near the starting structure, and from the starting structure too where the guess goes far. A few collinear magnetic orders are tried wherever a moment survives, and the relaxation keeps the starting symmetry unless such an order lowers it. All this is at 0 K, for perfectly ordered crystals, without zero-point energy, spin–orbit coupling, a Hubbard U or long-range dispersion forces. VASP gives the energies, forces and stresses, and our own optimiser moves the atoms and the cell, with the stress corrected for the finite cutoff."}, "structure": {"cell": {"a": 5.953}, "sites": [["Ti", "4a", 0, 0, 0], ["Ni", "4c", 0.25, 0.25, 0.25], ["Sb", "4b", 0.5, 0.5, 0.5]], "relaxed_in": "PBE", "starting_structure": "a measured one from the Crystallography Open Database", "before_relaxation": {"space_group": "F-43m", "cell": {"a": 5.878}, "sites": [["Ti", "4a", 0, 0, 0], ["Ni", "4c", 0.25, 0.25, 0.25], ["Sb", "4b", 0.5, 0.5, 0.5]]}}, "values": {"volume_Å3_per_atom": 17.58, "density_g_per_cm3": 7.19, "formation_energy_eV_per_atom": -0.488, "band_gap_eV": 0.0, "magnetic_order": "none"}, "measured": ["Measured at an unlisted temperature: a = 5.878 Å (Acta Physica Polonica, A 44, 147, 1973; COD 1539550). The relaxed volume is 3.9% larger."], "notes_on_the_results": {"notes": ["Relaxed TiNiSb: space group F-43m, 3 atoms in the primitive cell, 17.58 Å³ per atom, 7.19 g/cm³", "Neighbours: Ti has 4 Ni at 2.58 Å and 6 Sb at 2.98 Å. Ni has 4 Ti at 2.58 Å and 4 Sb at 2.58 Å. Sb has 4 Ni at 2.58 Å and 6 Ti at 2.98 Å.", "Formation energy: −0.488 eV per atom, from hcp Ti (space group P6_3/mmc), ferromagnetic fcc Ni (space group Fm-3m) and rhombohedral Sb (space group R-3m).", "Magnetism: no moments. No lower state came from starting with parallel or opposed spins.", "Band gap (PBE): none, so it is a metal. The density of states at the Fermi level, averaged over about 0.1 eV, is 1.13 per eV per atom."]}, "run_times": {"this_calculation": ["VASP, PBE single point, 8 runs (light settings): from 7 s (3 atoms, 432 k-points) to 65 s (6 atoms, 256 k-points, spin-polarised) on 16 vCPUs, summing to 4.9 min.", "The learned potential PET-OMat, finite-difference Hessian to precondition DFT's relaxation, 2 runs (3 atoms): 8 to 10 s each on 4 vCPUs (AMD EPYC).", "VASP, PBE relaxation, 2 runs (3 atoms): 20 s (13×13×13 k-mesh, 1 step) and 23 s (7×7×7 k-mesh, 3 steps) on 16 vCPUs (Intel Xeon).", "VASP, PBE single point with band energies (3 atoms, 1,024 k-points, bands at 83 k-points): 27 s on 16 vCPUs (AMD EPYC).", "Together these used 98 vCPU-minutes."]}}